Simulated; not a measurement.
{"title": "A matched pair for the selective deposition of HfO₂: Hf(MeCp)₂Me₂, with SiMe₂(NMe₂)₂ as the inhibitor, on Cu(111) and on HfO₂", "precursor": "Hf(MeCp)₂Me₂ [dimethylbis(methylcyclopentadienyl)hafnium]", "inhibitor": "SiMe₂(NMe₂)₂ [bis(dimethylamino)dimethylsilane]", "co-reactant": "H₂O [water]", "series": ["Selective deposition: each precursor, after SiMe₂(NMe₂)₂ [bis(dimethylamino)dimethylsilane], on two surfaces. The first is bare Cu(111), and the second is amorphous HfO₂ with 6.7 OH per nm²", "Selective deposition: Hf(MeCp)₂Me₂ [dimethylbis(methylcyclopentadienyl)hafnium], after each inhibitor, on two surfaces. The first is bare Cu(111), and the second is amorphous HfO₂ with 6.7 OH per nm²"], "method": "Plane-wave PAW DFT, on periodic slabs. Learned potentials quenched any glass and proposed the poses and paths, and r²SCAN+rVV10 refined the lowest, so it gives the structures, bond lengths and charges. The other functionals' energies are single points on those structures, with hybrids only where the slab has a gap. A lower pose or path may exist, and only a few sorts of first reaction were searched. On a layer those were up to three sorts at what is left of the surface, and one attack on the inhibitor.", "known_errors": "Such calculations failed our test of whether they predict a measured selectivity. A kinetic rule, which we fixed beforehand, turned their energies into a call of growth on one surface, on the other, or with no selectivity. It was right for 22 of 50 published cases (44%), where always saying “no selectivity” is right for 25. Of the 25 selective cases it got 6 and had 3 backwards, and it called 9 of the other 25 selective. Where all the functionals agreed it was right for 19 of 38. On 24 further cases it got 11, as does that same guess. This tests the slabs, the energies and that rule together, and says nothing of any one energy's accuracy. The simpler comparisons of rates that are given here weren't tested themselves, and neither they nor the methods' agreement should be read as a forecast of whether or where a film grows. Each surface is one small, ideal patch, which is taken to stay as it is. A rate is that of the most reactive site that was found, however scarce, so a face with few such sites can seem as reactive as one with many. Steps, grain boundaries, dirt, later reactions, the precursor's decomposition in the gas and the growth of nuclei are left out, so a ratio of first steps' rates isn't a film's selectivity. This method's transition states missed our check against measurements: r²SCAN+rVV10 put 18 of 19, mostly of small molecules on silicon and metals, lower against the gas than experiments do, and was off by 0.38 eV on average (76% of their mean size, or 3.7 decades in a rate at 250 °C), and rev-vdW-DF2 by 0.30 eV (59%). A second check judged r²SCAN+rVV10's mean errors by pass marks that we fixed beforehand. Its measurements are mostly of small molecules, and its desorptions mostly of weakly bound ones, near 200 K. The 55 free-energy barriers to desorption from metals were 22% off, mostly too high, which passes, but is no better than guessing one value for all (rev-vdW-DF2 was 30% off, mostly too low, and misses). Without Au and Ag r²SCAN+rVV10's error is 32%, which would miss. The 31 on bare oxides and graphite were 18% off, which passes (rev-vdW-DF2 was 29% off, and misses). The 20 prefactors of desorption were 1.5 decades off, mostly too high, which only just passes, but is no better than guessing one value for all. The 16 free-energy barriers to a first reaction on metals were 26% off, mostly too low, which misses (rev-vdW-DF2 was 26% off, mostly too low, and misses). The 14 free-energy barriers to a layer's decomposition on metals were 51% off, mostly too high, which misses, and is no better than guessing one value for all (rev-vdW-DF2 was 50% off, and misses). The worst was four times too high, in a perfect layer that left its fragments no free site, and 3 more layers gave no value. The 10 chances that a precursor reacts at a collision were 4.2 decades off, too high in 8, which misses, and is no better than guessing one value for all (rev-vdW-DF2 was 4.0 decades off, too high in 8, and misses). About half of those references are our estimates from the dose that saturates a face, whereas the calculation is for its best site. The 12 chances that H₂ or CH₄ reacts at a collision with a metal were 1.6 decades off, too high in 12, which passes (rev-vdW-DF2 was 1.0 decades off, too high in 10, and passes). The 43 full layers' densities were 27% off, which misses. On metals the outcome was right for 42 of 43 molecules that react on heating, and 18 of 27 that leave whole, which misses. Another 5 of its slowest cases hadn't ended. No rate was checked for a precursor of Mo, Ru or Hf, on a native oxide, or for any precursor on a layer.", "definitions": "Energies are electronic ones, in eV, with no zero-point term. A binding energy, a top and a reaction energy count from the surface and the molecule apart, and are negative where they lie lower. A reaction's top is its highest saddle, or what stands in for one, and its products may lie higher still. Its barrier is that top above the whole molecule's bound state, as it's given. No barrier was searched between that state and the gas or a path's start, so the desorption barrier is taken as the binding's size. A reaction's values are those of the site where its path was followed, and its product may lie lower at another. A table of the fastest reaction's rates takes each method's own fastest at each temperature. But on a layer each reaction's way in from the gas was followed too, and gives the top where it's the harder step. A layer's loss counts from the intact layer, with any co-reactant apart. It's that of one of the better-held molecules, so a weaker one may go sooner, and the last ones later. A method that has no value for it is given r²SCAN+rVV10's in the fates. Those and the uptakes are a freshly dosed layer's, before any co-reactant. A star marks what is bound to the surface, and ·H a molecule or ligand that has taken up a hydrogen.", "rates": {"about": "Rates are by transition-state theory, from each named method's energies on r²SCAN+rVV10's structures, with a value for each temperature. The spread is the range of the methods' logarithms. rev-vdW-DF2 and optB88-vdW are close kin, so their agreement shows little. Gases are ideal, with their translation, rigid rotation, symmetry number and spin. Calculated vibrations are r²SCAN+rVV10's harmonic ones, of the whole molecule and of the surface's light atoms that it engages. A small imaginary one counts as real, and any under 50 cm⁻¹ is raised to that. Estimated vibrations come from a rule of ours, which turns a gas's rigid motions into soft vibrations and is fitted to calculated ones, so their prefactors are only typical ones. On 919 calculated states, most of them outside that fit, it misses the free energy's thermal part by 12% on average (about 13-fold in a rate at 280 °C), and by far more with bulky ligands, so it's shifted to match a like calculated state where there is one. For a bulky precursor that is bonded or reacting on an insulator's layer, that shift instead comes from fits of ours to how tightly its structure is held, made on about 4,000 calculated states. With each face left out in turn, they miss those states' thermal part by 5% on average (about threefold in a rate at 250 °C). They're less sure in the most crowded states, and at a top that is no saddle. Where a large freed ligand's level on a layer has only an estimate, that is corrected by its mean miss on the clean faces for which we calculated the vibrations. Every site is taken to cover 0.2 nm², to match the calculated one, to ignore its neighbours and to trap each molecule that strikes it while it's empty. Desorption follows from that by detailed balance. “At once” marks a constant over kT/h, about 10¹³ s⁻¹, where this theory fails and no spread is given. A reaction's rate is how fast an unreacted site is converted for good, if that were its only reaction. A product can fall back until its by-product leaves, or until a further step uses it up, which is assumed to take a second. Only the time that a site spends unreacted is counted, so a rate can exceed that step's. A layer's group that leaves as a molecule counts as lost only once it's in the gas. An H atom that splits off an arriving molecule on a metal is assumed not to return. The rate includes the wait for a molecule, so it can't exceed the collisions, and methods that all reach that limit may still differ on the barrier. Tunnelling, other conformers and a weakly bound molecule's free gliding are left out, so the spread isn't the whole error. These are single steps on an ideal face, and not rates of growth.", "celsius": [150, 250, 350], "pressures_Pa": {"precursor": 10, "inhibitor": 100, "co-reactant": 100}}, "surfaces": {"Cu(111)": {"is": "bare Cu(111)", "work_function_eV": {"r²SCAN+rVV10": 4.94}}, "HfO₂": {"is": "amorphous HfO₂ with 6.7 OH per nm²", "note": "This is one patch of 1.2 nm² of one glass, whose sites differ from each other and from other patches'.", "slab's_band_edges_from_the_vacuum_eV": {"r²SCAN+rVV10": {"highest_filled": -5.69, "lowest_empty": -1.4}, "HSE06-D3(BJ)": {"highest_filled": -6.39, "lowest_empty": -1.07}}}}, "precursor_on_the_clean_surfaces": {"Cu(111)": {"cell": "1.48 nm², 108 atoms before the gas, 3×3 k-points and 510 eV", "whole_molecule": {"held_by": "no bond or hydrogen bond, going by distances", "shortest_distances_Å": {"its H to the face's Cu": 2.05}, "bader_charge_of_the_bound_molecule_e": 0.04, "binding_energy_eV": {"r²SCAN+rVV10": -1.14, "rev-vdW-DF2": -0.84, "optB88-vdW": -1.02, "spread": "0.30 eV (26%)"}, "vibrations": "calculated", "desorption": {"log10_prefactor_per_second_at_250_C": 17.0, "log10_rate_constant_per_second": {"r²SCAN+rVV10": [4.0, 6.5, 8.2], "rev-vdW-DF2": [7.6, 9.4, 10.6], "optB88-vdW": [5.4, 7.7, 9.1], "spread": [3.6, 2.9, 2.4]}}}, "fastest_reaction_by_r²SCAN+rVV10_at_250_C": {"equation": "Hf(MeCp)₂Me₂ → C₁₄H₁₉Hf* + H*, by C–H scission", "doubts": ["Some of these results are doubtful; see the notes after them."], "sort": "scission of one of its C–H bonds", "lengths_at_its_top_Å": {"C–H, parting": 1.65}, "bader_charge_of_the_gas's_atoms_at_its_end_e": -0.73, "barrier_eV": {"r²SCAN+rVV10": 1.26, "rev-vdW-DF2": 1.38, "optB88-vdW": 1.51, "spread": "0.25 eV (20%)"}, "reaction_energy_eV": {"r²SCAN+rVV10": -0.95, "rev-vdW-DF2": -0.36, "optB88-vdW": -0.43, "spread": "0.59 eV (62%)"}, "vibrations": "calculated", "log10_prefactor_per_second_at_250_C": 12.7, "notes_on_the_results": {"doubts": ["By r²SCAN+rVV10 at 250 °C its H could return within a second, so its rate holds only if that H is carried off.", "Its reaction energy is that of a lower form of the product, to which no way was calculated."]}}, "log10_rate_of_the_fastest_reaction_per_site_per_second": {"r²SCAN+rVV10": [-0.9, -0.5, -0.5], "rev-vdW-DF2": [-5.5, -4.6, -3.9], "optB88-vdW": [-5.0, -4.1, -3.5], "spread": [4.6, 4.1, 3.4]}, "other_reactions": [{"equation": "Hf(MeCp)₂Me₂ → Hf(MeCp)₂Me* + Me*", "r²SCAN+rVV10": {"reaction_energy_eV": -1.13}, "notes_on_the_results": {"doubts": ["At 250 °C its product mostly falls back."]}}, {"equation": "Hf(MeCp)₂Me₂ → Hf(MeCp)Me₂* + MeCp*", "doubts": ["Some of these results are doubtful; see the notes after them."], "r²SCAN+rVV10": {"reaction_energy_eV": -1.25}, "notes_on_the_results": {"doubts": ["Its saddle is very loose, or another motion's.", "Its reaction energy is that of a lower form of the product, to which no way was calculated."]}}]}, "HfO₂": {"cell": "1.19 nm², 105 atoms before the gas, 1×1 k-points and 540 eV", "doubts": ["Some of these results are doubtful; see the notes after them."], "whole_molecule": {"held_by": "no bond or hydrogen bond, going by distances", "shortest_distances_Å": {"its C to the face's Hf": 3.02}, "bader_charge_of_the_bound_molecule_e": 0.02, "binding_energy_eV": {"r²SCAN+rVV10": -1.41, "rev-vdW-DF2": -1.16, "optB88-vdW": -1.53, "HSE06-D3(BJ)": -1.71, "ωB97M-V": -1.56, "spread": "0.55 eV (39%)"}, "vibrations": "calculated", "desorption": {"log10_prefactor_per_second_at_250_C": 18.1, "log10_rate_constant_per_second": {"r²SCAN+rVV10": [2.6, 5.5, 7.5], "rev-vdW-DF2": [5.6, 8.0, 9.6], "optB88-vdW": [1.1, 4.4, 6.6], "HSE06-D3(BJ)": [-1.0, 2.7, 5.1], "ωB97M-V": [0.9, 4.2, 6.4], "spread": [6.6, 5.3, 4.5]}}}, "fastest_reaction_by_r²SCAN+rVV10_at_250_C": {"equation": "O–H* + Hf(MeCp)₂Me₂ → O–Hf(MeCp)₂Me* + CH₄", "doubts": ["Its top is the highest structure on the lowest way through all that DFT's search calculated, and may be no true saddle.", "Some of these results are doubtful; see the notes after them."], "sort": "exchange of its Me with the face's O–H", "lengths_at_its_top_Å": {"O–H, parting": 1.13, "Hf–C, parting": 2.61, "H–C, forming": 1.47, "Hf–O, forming": 2.18}, "barrier_eV": {"r²SCAN+rVV10": 0.9, "rev-vdW-DF2": 0.87, "optB88-vdW": 0.94, "HSE06-D3(BJ)": 1.08, "ωB97M-V": 1.12, "spread": "0.25 eV (28%)"}, "reaction_energy_with_the_by_product_in_the_gas_eV": {"r²SCAN+rVV10": -2.42, "rev-vdW-DF2": -2.28, "optB88-vdW": -2.51, "HSE06-D3(BJ)": -2.51, "ωB97M-V": -2.4, "spread": "0.23 eV (10%)"}, "the_same_with_the_product_settled_to_a_lower_form_which_the_rates_do_not_use_eV": {"r²SCAN+rVV10": -2.57, "rev-vdW-DF2": -2.41, "optB88-vdW": -2.68, "HSE06-D3(BJ)": -2.67, "ωB97M-V": -2.57, "spread": "0.27 eV (11%)"}, "desorption_barrier_of_the_by_product_eV": {"r²SCAN+rVV10": 0.27, "rev-vdW-DF2": 0.23, "optB88-vdW": 0.33, "HSE06-D3(BJ)": 0.31, "ωB97M-V": 0.3, "spread": "0.10 eV (37%)"}, "vibrations": "calculated", "log10_prefactor_per_second_at_250_C": 11.0, "notes_on_the_results": {"doubts": ["An approximate top stands in for its transition state, so its rate is rough."]}}, "log10_rate_of_the_fastest_reaction_per_site_per_second": {"r²SCAN+rVV10": [1.1, 1.5, 0.8], "rev-vdW-DF2": [-0.1, -0.7, -1.1], "optB88-vdW": [0.5, 2.1, 1.4], "HSE06-D3(BJ)": [-1.1, 1.2, 1.6], "ωB97M-V": [-1.6, 0.5, 0.1], "spread": [2.7, 2.8, 2.7]}, "other_reactions": [{"equation": "O–H* + Hf(MeCp)₂Me₂ → O–Hf(MeCp)Me₂* + MeCpH", "doubts": ["Some of these results are doubtful; see the notes after them."], "r²SCAN+rVV10": {"reaction_energy_with_the_by_product_in_the_gas_eV": -0.4}, "notes_on_the_results": {"doubts": ["On its path the molecule comes near its periodic image, so the values include that contact.", "A path with a saddle 0.18 eV lower was passed over, for its poorer product or its other stages."]}}, {"equation": "Hf(MeCp)₂Me₂ → Hf(MeCp)₂Me* + Me*", "doubts": ["Some of these results are doubtful; see the notes after them."], "r²SCAN+rVV10": {"reaction_energy_eV": -1.11}, "notes_on_the_results": {"doubts": ["At 250 °C its product mostly falls back.", "A path with a saddle 0.24 eV lower was passed over, for its poorer product or its other stages.", "Its reaction energy is that of a lower form of the product, to which no way was calculated."]}}], "notes_on_the_results": {"doubts": ["The bound molecule comes within 2.6 Å of its periodic image, so its energy includes that contact."]}}}, "inhibitor_on_the_clean_surfaces": {"Cu(111)": {"cell": "0.88 nm², 64 atoms before the gas, 4×4 k-points and 510 eV", "whole_molecule": {"held_by": "no bond or hydrogen bond, going by distances", "shortest_distances_Å": {"its N to the face's Cu": 2.35}, "its_most_stretched_bond": "Si–N, by 3%", "bader_charge_of_the_bound_molecule_e": 0.01, "binding_energy_eV": {"r²SCAN+rVV10": -1.16, "rev-vdW-DF2": -0.77, "optB88-vdW": -0.94, "spread": "0.39 eV (34%)"}, "vibrations": "calculated", "desorption": {"log10_prefactor_per_second_at_250_C": 19.7, "log10_rate_constant_per_second": {"r²SCAN+rVV10": [6.9, 9.4, 11.0], "rev-vdW-DF2": [11.5, "at once", "at once"], "optB88-vdW": [9.5, 11.5, 12.8], "spread": [4.6, null, null]}}}, "fastest_reaction_by_r²SCAN+rVV10_at_250_C": {"equation": "SiMe₂(NMe₂)₂ → C₆H₁₇N₂Si* + H*, by C–H scission", "doubts": ["Some of these results are doubtful; see the notes after them."], "sort": "scission of one of its C–H bonds", "lengths_at_its_top_Å": {"C–H, parting": 1.96}, "bader_charge_of_the_gas's_atoms_at_its_end_e": -0.38, "barrier_eV": {"r²SCAN+rVV10": 1.09, "rev-vdW-DF2": 0.92, "optB88-vdW": 0.98, "spread": "0.17 eV (16%)"}, "top_eV": {"r²SCAN+rVV10": -0.06, "rev-vdW-DF2": 0.15, "optB88-vdW": 0.04, "spread": "0.21 eV"}, "reaction_energy_eV": {"r²SCAN+rVV10": -0.47, "rev-vdW-DF2": -0.07, "optB88-vdW": -0.18, "spread": "0.40 eV (85%)"}, "vibrations": "calculated", "log10_prefactor_per_second_at_250_C": 14.9, "notes_on_the_results": {"doubts": ["By r²SCAN+rVV10 at 250 °C its H could return within a second, so its rate holds only if that H is carried off.", "Its reaction energy is that of a lower form of the product, to which no way was calculated."]}}, "log10_rate_of_the_fastest_reaction_per_site_per_second": {"r²SCAN+rVV10": [1.8, 1.5, 1.3], "rev-vdW-DF2": [-0.7, -0.6, -0.5], "optB88-vdW": [0.6, 0.5, 0.4], "spread": [2.5, 2.1, 1.8]}, "other_reactions": [{"equation": "SiMe₂(NMe₂)₂ → SiMe₂(NMe₂)* + NMe₂*", "doubts": ["Some of these results are doubtful; see the notes after them."], "r²SCAN+rVV10": {"top_eV": 0.23, "reaction_energy_eV": -0.65}, "notes_on_the_results": {"doubts": ["At 250 °C its product mostly falls back.", "Another proposed path, which might be lower, came to nothing in DFT.", "On its path the molecule comes near its periodic image, so the values include that contact.", "Its reaction energy is that of a lower form of the product, to which no way was calculated."]}}]}, "HfO₂": {"cell": "1.19 nm², 105 atoms before the gas, 1×1 k-points and 540 eV", "whole_molecule": {"held_by": "1 bond between its N and the face's Hf", "shortest_distances_Å": {"its N to the face's Hf": 2.64}, "its_most_stretched_bond": "Si–N, by 5%", "bader_charge_of_the_bound_molecule_e": 0.03, "binding_energy_eV": {"r²SCAN+rVV10": -1.23, "rev-vdW-DF2": -0.95, "optB88-vdW": -1.27, "HSE06-D3(BJ)": -1.35, "ωB97M-V": -1.39, "spread": "0.44 eV (36%)"}, "vibrations": "calculated", "desorption": {"log10_prefactor_per_second_at_250_C": 19.9, "log10_rate_constant_per_second": {"r²SCAN+rVV10": [6.8, 9.3, 11.0], "rev-vdW-DF2": [10.1, 12.0, "at once"], "optB88-vdW": [6.4, 9.0, 10.7], "HSE06-D3(BJ)": [5.3, 8.1, 10.0], "ωB97M-V": [5.0, 7.8, 9.7], "spread": [5.1, 4.2, null]}}}, "fastest_reaction_by_r²SCAN+rVV10_at_250_C": {"equation": "O–H* + SiMe₂(NMe₂)₂ → O–SiMe₂(NMe₂)* + HNMe₂", "sort": "exchange of its NMe₂ with the face's O–H", "lengths_at_its_top_Å": {"O–H, parting": 1.02, "H–N, forming": 1.61, "Si–O, forming": 2.42}, "barrier_eV": {"r²SCAN+rVV10": 0.66, "rev-vdW-DF2": 0.56, "optB88-vdW": 0.65, "HSE06-D3(BJ)": 0.81, "ωB97M-V": 0.82, "spread": "0.26 eV (39%)"}, "top_eV": {"r²SCAN+rVV10": -0.57, "rev-vdW-DF2": -0.39, "optB88-vdW": -0.61, "HSE06-D3(BJ)": -0.54, "ωB97M-V": -0.57, "spread": "0.22 eV (39%)"}, "reaction_energy_with_the_by_product_in_the_gas_eV": {"r²SCAN+rVV10": -1.39, "rev-vdW-DF2": -1.27, "optB88-vdW": -1.4, "HSE06-D3(BJ)": -1.47, "ωB97M-V": -1.35, "spread": "0.20 eV (14%)"}, "desorption_barrier_of_the_by_product_eV": {"r²SCAN+rVV10": 0.76, "rev-vdW-DF2": 0.74, "optB88-vdW": 0.87, "HSE06-D3(BJ)": 0.85, "ωB97M-V": 0.75, "spread": "0.13 eV (17%)"}, "vibrations": "calculated", "log10_prefactor_per_second_at_250_C": 11.0}, "log10_rate_of_the_fastest_reaction_per_site_per_second": {"r²SCAN+rVV10": [1.9, 0.8, 0.1], "rev-vdW-DF2": [-0.2, -0.9, -1.3], "optB88-vdW": [2.4, 1.2, 0.4], "HSE06-D3(BJ)": [1.3, 0.6, -0.1], "ωB97M-V": [1.3, 0.8, 0.0], "spread": [2.6, 2.1, 1.7]}, "other_reactions": [{"equation": "SiMe₂(NMe₂)₂ → SiMe₂(NMe₂)* + NMe₂*", "doubts": ["Some of these results are doubtful; see the notes after them."], "r²SCAN+rVV10": {"top_eV": 0.13, "reaction_energy_eV": -0.83}, "notes_on_the_results": {"doubts": ["At 250 °C its product mostly falls back.", "Its reaction energy is that of a lower form of the product, to which no way was calculated."]}}]}}, "inhibitor_layers": {"Cu(111)": {"form": "a layer of SiC₆H₁₇N₂ from SiMe₂(NMe₂)₂, held by C–Cu bonds (SiMe₂(NMe₂)₂ → SiC₆H₁₇N₂* + ½ H₂)", "molecules_in_the_cell": 3, "molecules_per_nm2": 2.0, "height_Å": 6.1, "bonds_to_the_face": {"C–Cu": {"for_each_molecule": 1.7, "mean_Å": 2.16}, "N–Cu": {"for_each_molecule": 0.7, "mean_Å": 2.19}}, "share_of_the_face_hidden_from_above": 0.95, "widest_opening_from_above_Å": 1.1, "widest_opening_with_one_missing_Å": 5.5, "energy_of_adding_the_first_eV": {"r²SCAN+rVV10": -0.42, "rev-vdW-DF2": 0.03, "optB88-vdW": -0.05, "spread": "0.45 eV (107%)"}, "notes_on_the_results": {"doubts": ["By r²SCAN+rVV10 this form wouldn't be taken up in 100 s at 100 Pa and then stay for a second, between 100 and 300 °C, so the layer may not form.", "At 200 °C, with the inhibitor at 100 Pa and what it gives off at 0.1 Pa, this layer's free energy is about 1.4 eV a cell above that of the clean face, by r²SCAN+rVV10 and a lone molecule's thermal terms. So it would fill only with more of the inhibitor, or less of that gas."]}}, "HfO₂": {"form": "a layer of SiC₄H₁₂N from SiMe₂(NMe₂)₂, held by Si–O bonds, in place of some of the face's H (SiMe₂(NMe₂)₂ + H* → SiC₄H₁₂N* + C₂H₇N)", "molecules_in_the_cell": 2, "molecules_per_nm2": 1.7, "height_Å": 3.8, "bonds_to_the_face": {"Si–O": {"for_each_molecule": 1.0, "mean_Å": 1.63}}, "hydrogen_bonds": {"the face's O–H to its N": {"for_each_molecule": 1.0, "mean_Å": 1.73}}, "share_of_the_face_hidden_from_above": 0.65, "widest_opening_from_above_Å": 3.9, "widest_opening_with_one_missing_Å": 8.4, "face's_protons_left_in_the_cell": {"O–H": 6}, "energy_of_adding_the_first_eV": {"r²SCAN+rVV10": -1.39, "rev-vdW-DF2": -1.26, "optB88-vdW": -1.4, "HSE06-D3(BJ)": -1.47, "ωB97M-V": -1.35, "spread": "0.21 eV (15%)"}, "loss_by_heat": {"equation": "C₄H₁₂NOSi* + H* → C₄H₁₃NOSi", "top_eV": {"r²SCAN+rVV10": 1.0, "rev-vdW-DF2": 1.06, "optB88-vdW": 1.05, "HSE06-D3(BJ)": 1.04, "ωB97M-V": 0.95, "spread": "0.11 eV (11%)"}, "note": "In r²SCAN+rVV10 its top is crossed far faster than this, and the rate is set by the escape of what leaves.", "reaction_energy_with_the_by_product_adsorbed_eV": {"r²SCAN+rVV10": 0.96, "rev-vdW-DF2": 1.02, "optB88-vdW": 0.99, "HSE06-D3(BJ)": 0.99, "ωB97M-V": 0.86, "spread": "0.16 eV (17%)"}, "reaction_energy_with_the_by_product_in_the_gas_eV": {"r²SCAN+rVV10": 2.64, "rev-vdW-DF2": 2.44, "optB88-vdW": 2.71, "HSE06-D3(BJ)": 2.67, "ωB97M-V": 2.68, "spread": "0.27 eV (10%)"}, "vibrations": "calculated", "log10_rate_per_molecule_per_second": {"r²SCAN+rVV10": [-11.4, -5.6, -1.7], "rev-vdW-DF2": [-9.0, -3.6, 0.0], "optB88-vdW": [-12.2, -6.2, -2.2], "HSE06-D3(BJ)": [-11.7, -5.9, -1.9], "ωB97M-V": [-11.9, -6.0, -2.0], "spread": [3.2, 2.6, 2.2]}}, "loss_by_H₂O": {"equation": "C₄H₁₂NOSi* + H₂O → C₄H₁₃NOSi + OH*", "top_eV": {"r²SCAN+rVV10": -0.08, "rev-vdW-DF2": -0.01, "optB88-vdW": -0.1, "HSE06-D3(BJ)": 0.02, "ωB97M-V": -0.02, "spread": "0.12 eV"}, "note": "In r²SCAN+rVV10 its top is crossed far faster than this, and the rate is set by the escape of what leaves.", "reaction_energy_with_the_by_product_adsorbed_eV": {"r²SCAN+rVV10": -0.1, "rev-vdW-DF2": -0.01, "optB88-vdW": -0.12, "HSE06-D3(BJ)": -0.01, "ωB97M-V": -0.11, "spread": "0.11 eV (110%)"}, "reaction_energy_with_the_by_product_in_the_gas_eV": {"r²SCAN+rVV10": 0.99, "rev-vdW-DF2": 0.94, "optB88-vdW": 1.13, "HSE06-D3(BJ)": 1.14, "ωB97M-V": 1.01, "spread": "0.20 eV (20%)"}, "vibrations": "calculated", "log10_rate_per_molecule_per_second": {"r²SCAN+rVV10": [-3.0, -0.9, 0.6], "rev-vdW-DF2": [-2.5, -0.4, 0.9], "optB88-vdW": [-4.8, -2.3, -0.6], "HSE06-D3(BJ)": [-4.9, -2.4, -0.7], "ωB97M-V": [-3.3, -1.1, 0.4], "spread": [2.4, 2.0, 1.6]}}}}, "precursor_on_a_full_layer": {"Cu(111)": "It wasn't calculated, since this layer isn't shown to stay at any of these temperatures, by any of the methods.", "HfO₂": {"cell": "1.19 nm², with 139 atoms in the slab and its layer, 1×1 k-points and a cutoff of 540 eV", "doubts": ["Some of these results are doubtful; see the notes after them."], "not_searched": ["The clean face's reaction Hf(MeCp)₂Me₂ → Hf(MeCp)₂Me* + Me* wasn't searched here."], "whole_molecule": {"held_by": "no bond or hydrogen bond, going by distances", "shortest_distances_Å": {"its C to an inhibitor's H": 2.64}, "height_of_its_Hf_above_the_undisturbed_layer's_highest_heavy_atom_Å": 1.5, "bader_charge_of_the_bound_molecule_e": -0.01, "binding_energy_eV": {"r²SCAN+rVV10": -0.67, "rev-vdW-DF2": -0.6, "optB88-vdW": -0.94, "HSE06-D3(BJ)": -0.82, "ωB97M-V": -0.82, "spread": "0.34 eV (51%)"}, "vibrations": "estimated", "desorption": {"log10_prefactor_per_second_at_250_C": 18.4, "log10_rate_constant_per_second": {"r²SCAN+rVV10": [11.7, 13.0, "at once"], "rev-vdW-DF2": [12.6, "at once", "at once"], "optB88-vdW": [8.5, 10.4, 11.7], "HSE06-D3(BJ)": [9.9, 11.6, 12.6], "ωB97M-V": [10.0, 11.6, 12.7], "spread": [4.1, null, null]}}}, "fastest_reaction_by_r²SCAN+rVV10_at_250_C": {"equation": "O–H* + Hf(MeCp)₂Me₂ → O–Hf(MeCp)₂Me* + CH₄", "doubts": ["Some of these results are doubtful; see the notes after them."], "sort": "exchange of its Me with the face's O–H", "lengths_at_its_top_Å": {"O–H, parting": 1.19, "Hf–C, parting": 2.55, "H–C, forming": 1.4, "Hf–O, forming": 2.32}, "barrier_eV": {"r²SCAN+rVV10": 1.69, "rev-vdW-DF2": 1.9, "optB88-vdW": 1.8, "HSE06-D3(BJ)": 1.78, "ωB97M-V": 1.68, "spread": "0.22 eV (13%)"}, "top_eV": {"r²SCAN+rVV10": 1.02, "rev-vdW-DF2": 1.31, "optB88-vdW": 0.86, "HSE06-D3(BJ)": 0.96, "ωB97M-V": 0.87, "spread": "0.45 eV (44%)"}, "reaction_energy_with_the_by_product_in_the_gas_eV": {"r²SCAN+rVV10": -1.29, "rev-vdW-DF2": -0.99, "optB88-vdW": -1.45, "HSE06-D3(BJ)": -1.36, "ωB97M-V": -1.5, "spread": "0.51 eV (40%)"}, "desorption_barrier_of_the_by_product_eV": {"r²SCAN+rVV10": 0.3, "rev-vdW-DF2": 0.21, "optB88-vdW": 0.34, "HSE06-D3(BJ)": 0.3, "ωB97M-V": 0.37, "spread": "0.16 eV (53%)"}, "vibrations": "estimated", "log10_prefactor_per_second_at_250_C": 11.6, "notes_on_the_results": {"doubts": ["Other bonds changed too, or an inhibitor was pushed up, and the energies include that."]}}, "log10_rate_of_the_fastest_reaction_per_site_per_second": {"r²SCAN+rVV10": [-15.3, -12.9, -11.3], "rev-vdW-DF2": [-18.7, -15.7, -13.6], "optB88-vdW": [-13.4, -11.4, -10.0], "HSE06-D3(BJ)": [-14.6, -12.4, -10.8], "ωB97M-V": [-13.5, -11.5, -10.1], "spread": [5.3, 4.3, 3.6]}, "other_reactions": [{"equation": "O–H* + Hf(MeCp)₂Me₂ → O–Hf(MeCp)Me₂* + MeCpH", "doubts": ["Its way in between the inhibitors wasn't followed all the way from the gas, and may have a higher point.", "Some of these results are doubtful; see the notes after them."], "r²SCAN+rVV10": {"top_eV": 2.64, "reaction_energy_with_the_by_product_in_the_gas_eV": 1.47}, "notes_on_the_results": {"doubts": ["Its saddle wasn't followed down to the reactants and the products.", "The search drew one of the face's own O atoms 2.2 Å up, and the energies include that. No barrier to that was calculated.", "The search drew one of the face's own O atoms 2.2 Å up in the products, and the energies include that. No barrier to that was calculated.", "Other bonds changed too, or an inhibitor was pushed up, and the energies include that."]}}], "notes_on_the_results": {"doubts": ["The bound precursor comes within 2.5 Å of its periodic image, so its energy includes that contact."]}}}, "precursor_on_a_layer_with_one_molecule_missing": {"Cu(111)": "It wasn't calculated, since this layer isn't shown to stay at any of these temperatures, by any of the methods.", "HfO₂": {"cell": "1.19 nm², with 122 atoms in the slab and its layer, 1×1 k-points and a cutoff of 540 eV", "not_searched": ["The clean face's reaction Hf(MeCp)₂Me₂ → Hf(MeCp)₂Me* + Me* wasn't searched here."], "whole_molecule": {"held_by": "no bond or hydrogen bond, going by distances", "shortest_distances_Å": {"its H to the face's O": 2.17}, "height_of_its_Hf_above_the_undisturbed_layer's_highest_heavy_atom_Å": -0.8, "bader_charge_of_the_bound_molecule_e": -0.01, "binding_energy_eV": {"r²SCAN+rVV10": -1.31, "rev-vdW-DF2": -1.15, "optB88-vdW": -1.56, "HSE06-D3(BJ)": -1.61, "ωB97M-V": -1.44, "spread": "0.46 eV (35%)"}, "vibrations": "estimated", "desorption": {"log10_prefactor_per_second_at_250_C": 18.4, "log10_rate_constant_per_second": {"r²SCAN+rVV10": [4.1, 6.8, 8.7], "rev-vdW-DF2": [5.9, 8.3, 9.9], "optB88-vdW": [1.1, 4.4, 6.6], "HSE06-D3(BJ)": [0.5, 3.9, 6.2], "ωB97M-V": [2.5, 5.6, 7.6], "spread": [5.4, 4.4, 3.7]}}}, "fastest_reaction_by_r²SCAN+rVV10_at_250_C": {"equation": "O–H* + Hf(MeCp)₂Me₂ → O–Hf(MeCp)₂Me* + CH₄", "sort": "exchange of its Me with the face's O–H", "lengths_at_its_top_Å": {"O–H, parting": 1.28, "Hf–C, parting": 2.44, "H–C, forming": 1.35, "Hf–O, forming": 2.78}, "barrier_eV": {"r²SCAN+rVV10": 1.04, "rev-vdW-DF2": 1.06, "optB88-vdW": 1.05, "HSE06-D3(BJ)": 1.16, "ωB97M-V": 1.17, "spread": "0.13 eV (12%)"}, "top_eV": {"r²SCAN+rVV10": -0.27, "rev-vdW-DF2": -0.09, "optB88-vdW": -0.51, "HSE06-D3(BJ)": -0.45, "ωB97M-V": -0.27, "spread": "0.42 eV (156%)"}, "desorption_barrier_of_the_by_product_eV": {"r²SCAN+rVV10": 0.27, "rev-vdW-DF2": 0.24, "optB88-vdW": 0.35, "HSE06-D3(BJ)": 0.3, "ωB97M-V": 0.31, "spread": "0.11 eV (41%)"}, "vibrations": "calculated and estimated", "log10_prefactor_per_second_at_250_C": 11.5}, "log10_rate_of_the_fastest_reaction_per_site_per_second": {"r²SCAN+rVV10": [-0.3, -0.6, -0.9], "rev-vdW-DF2": [-2.2, -2.3, -2.4], "optB88-vdW": [-0.1, 1.6, 1.0], "HSE06-D3(BJ)": [-1.5, 0.8, 0.5], "ωB97M-V": [-1.6, -0.6, -1.0], "spread": [2.1, 3.9, 3.4]}, "other_reactions": [{"equation": "O–H* + Hf(MeCp)₂Me₂ → O–Hf(MeCp)Me₂* + MeCpH", "doubts": ["Some of these results are doubtful; see the notes after them."], "r²SCAN+rVV10": {"top_eV": 1.14}, "notes_on_the_results": {"doubts": ["Its saddle wasn't followed down to the reactants and the products.", "The search drew one of the face's own O atoms 2.1 Å up in the products, and the energies include that. No barrier to that was calculated.", "Other bonds changed too, or an inhibitor was pushed up, and the energies include that."]}}, {"equation": "O–[C₄H₁₂NSi]* + Hf(MeCp)₂Me₂ → O–Hf(MeCp)₂Me* + [C₄H₁₂NSi]Me, where the inhibitor's group is in square brackets", "doubts": ["Some of these results are doubtful; see the notes after them."], "notes_on_the_results": {"doubts": ["Its saddle wasn't followed down to the reactants and the products.", "Other bonds changed too, or an inhibitor was pushed up, and the energies include that."]}}]}}, "comparison": {"about": "These are calculated steps on ideal slabs, and no forecast of whether or where a film grows, even where the methods agree. A rule that we built on such steps called 22 of 50 published cases of selective deposition rightly (44%), where always saying “no selectivity” gets 25. What follows comes from the same states as the rates above. The precursor's uptake is how often an empty site gains it for at least a second. Where the bound molecule stays that long, every collision is assumed to count, less any that a calculated saddle before that state turns back. Otherwise it's the collisions times the chance of its likeliest reaction that leaves its central atom there. It has a range where a product can fall back or carry that atom off, or where the whole molecule, if it ignored its neighbours, would fill most sites but leaves within a second, as the further step that uses that state up takes a second or no time. Where r²SCAN+rVV10 has a by-product leave within that second, its calculated exit is the further step, and gives no range. By our own criterion the inhibitor stays where a lone molecule takes the layer's form within 100 s at 100 Pa, and then can't return to the gas within a second. A form that loses an H to a metal, or an acidic one to a bare metallic nitride's N or a metal's adsorbed O (whose hop to the metal is assumed), stays instead unless it's over 0.2 eV uphill in free energy, with that H adsorbed or gone as H₂ at 0.1 Pa, and always where we lack the H's energy. The layer is then taken to be complete, unless heat removes one of its molecules, or takes one over the top of a scission on a metal (other than a β hydrogen's), within a second, which may only thin it, and the precursor then has no rate. Nor has it where a form that wouldn't last crosses such a top, or loses one of two fragments other than H, sooner than it returns to the gas. Otherwise, where no form stays the surface is taken to be clean, though a few molecules may still break there, and where only another form does, whose layer wasn't calculated, the precursor has no rate. A layer is full by our own cut-off on what a further molecule gains, and a missing molecule's site is as it was before the inhibitor came. Further bonds, cross-links and reactions of a molecule's leftover ligands are left out, and only a few sorts of loss were searched. A form that has given off a by-product is assumed not to return, though on a hydroxylated oxide it might, by taking a neighbouring OH's proton.", "the_inhibitor's_fate": {"Cu(111)": {"r²SCAN+rVV10": ["has no known fate (its layer's energies and a lone molecule's disagree)", "doesn't stay", "doesn't stay"], "rev-vdW-DF2": ["doesn't stay", "doesn't stay", "doesn't stay"], "optB88-vdW": ["doesn't stay", "doesn't stay", "doesn't stay"]}, "HfO₂": {"r²SCAN+rVV10": ["stays", "stays", "stays"], "rev-vdW-DF2": ["stays", "stays", "stays"], "optB88-vdW": ["stays", "stays", "stays"], "HSE06-D3(BJ)": ["stays", "stays", "stays"], "ωB97M-V": ["stays", "stays", "stays"]}}, "log10_of_the_precursor's_uptake_on_Cu(111)_over_that_on_HfO₂": {"without the inhibitor": {"r²SCAN+rVV10": ["-4.6 to 1.5", "-2.0 to 0.4", "-1.3 to 0.5"], "rev-vdW-DF2": ["-5.4 to -2.3", "-3.9 to -1.7", "-2.8 to -1.3"], "optB88-vdW": ["-8.4 to -4.9", "-6.3 to -3.9", "-4.9 to -3.1"], "spread": [6.4, 4.3, 3.6]}}, "at_250_C": {"the inhibitor": "By r²SCAN+rVV10, on Cu(111) the inhibitor doesn't stay, and on HfO₂ it stays. On HfO₂ H₂O removes a better-held molecule of the layer in about 10^1 s (C₄H₁₂NOSi* + H₂O → C₄H₁₃NOSi + OH*, +1.0 eV). What that leaves can differ from the calculated gap. On HfO₂ one more molecule would still lower the free energy, by about 0.7 eV, so a real layer may be denser, and may block better. On HfO₂ each of its molecules keeps a reactive group on its Si, whose further reactions are left out. The film's own surface is like HfO₂, so in this model further doses of the inhibitor would fare on the film as they do there.", "without the inhibitor": "By r²SCAN+rVV10, on Cu(111) the precursor is taken up by reacting (Hf(MeCp)₂Me₂ → C₁₄H₁₉Hf* + H*, by C–H scission), at about 10^0 s⁻¹, or at about 10^2 s⁻¹ if the product of another path (Hf(MeCp)₂Me₂ → Hf(MeCp)₂Me* + Me*), which can fall back, is used up at once. On Cu(111) that holds only if the H that it loses doesn't return. On HfO₂ the precursor is taken up by reacting (O–H* + Hf(MeCp)₂Me₂ → O–Hf(MeCp)₂Me* + CH₄), at very roughly 10^2 s⁻¹. On HfO₂ the top is approximate, so the rate is rough. On HfO₂ part of that reaction's way has no calculated top, so the rate may be too high. Its calculated uptake is left undecided between the two by r²SCAN+rVV10, but at least tenfold faster on HfO₂ by rev-vdW-DF2 and optB88-vdW."}}, "run_times": {"about": "Measured hours of all the calculations that this pair draws on, most of which other records share. A card is a GPU.", "programs": ["dft", "dft", "PET-MAD-S 1.6.0", "simple-dftd3 1.7"], "r²SCAN+rVV10": {"core_hours": 3052.32, "card_hours": 0.17}, "rev-vdW-DF2": {"core_hours": 180.09}, "optB88-vdW": {"core_hours": 179.69}, "HSE06-D3(BJ)": {"core_hours": 124.89, "card_hours": 0.31}, "ωB97M-V": {"core_hours": 287.12, "card_hours": 0.62}, "searches, and other runs": {"core_hours": 817.59, "card_hours": 0.32}}}